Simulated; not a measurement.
{"formula": "C11H4Cl2F3N5O3S4", "space_group": "P-1", "property": "orbital make-up of the electronic states", "method": {"name": "r²SCAN+rVV10, with Löwdin's projections of the states", "program": "our DFT code", "known_error": "In our tests on 61 crystals, our DFT code and VASP agreed within 0.05 eV on a centre and 1 point on a share nine times in ten, but another choice of orbitals often changes a share by 10 to 60% of itself, and typically moves a centre by 0.1 eV, or by 0.3 for an early metal's d and 0.7 for a metal's p."}, "notes": ["Our DFT code projects the states on free atoms' orbitals, made orthogonal by Löwdin's method, and our own script averages over energy, so counts and shares are approximate.", "A shell's centre is the mean energy of the middle 80% of its filled states, over all its element's atoms, and its marks are the means around their 10% and 90% points. Its count includes its share of the bonds, so a formally empty shell has one too.", "Energies are from the valence-band top, and states are counted down to −12 eV. A shell may have gaps between its marks, so its centre is a mean and needn't be a level. Weight in a distant band can pull a mark far out, and the centre too.", "The shares of the highest filled and the lowest empty state are means over any states that are degenerate with them. Those within 0.3 eV can differ, since a flatter band nearby can outweigh that state.", "The rest of the states lies in shells that aren't named, such as most elements' outer s, or in no orbital, as between the atoms."], "caution": "Some of these results are doubtful; see the notes after them.", "values": {"filled_shells": {"C 2p": {"electrons_per_atom": 2.3, "centre_eV": -6.59, "lower_mark_eV": -10.7, "upper_mark_eV": -2.5}, "H 1s": {"electrons_per_atom": 0.6, "centre_eV": -6.08, "lower_mark_eV": -10.2, "upper_mark_eV": -3.7}, "O 2p": {"electrons_per_atom": 4.9, "centre_eV": -3.59, "lower_mark_eV": -7.2, "upper_mark_eV": -1.5}, "N 2p": {"electrons_per_atom": 3.3, "centre_eV": -4.76, "lower_mark_eV": -9.5, "upper_mark_eV": -1.6}, "S 3p": {"electrons_per_atom": 3.0, "centre_eV": -4.89, "lower_mark_eV": -8.6, "upper_mark_eV": -1.6}, "Cl 3p": {"electrons_per_atom": 5.0, "centre_eV": -3.84, "lower_mark_eV": -7.2, "upper_mark_eV": -2.0}, "F 2p": {"electrons_per_atom": 5.1, "centre_eV": -6.79, "lower_mark_eV": -10.2, "upper_mark_eV": -5.0}}, "shares_within_0.3_eV_of_the_valence_band_top_percent": {"C 2p": 34, "S 3p": 31, "N 2p": 24, "Cl 3p": 8, "H 1s": 1, "O 2p": 1, "the rest": 2}, "shares_within_0.3_eV_of_the_conduction_band_bottom_percent": {"S 3p": 43, "C 2p": 30, "N 2p": 22, "Cl 3p": 1, "the rest": 2}, "shares_of_the_highest_filled_state_percent": {"C 2p": 34, "S 3p": 30, "N 2p": 21, "Cl 3p": 11, "O 2p": 1, "H 1s": 1, "the rest": 1}, "shares_of_the_lowest_empty_state_percent": {"S 3p": 42, "C 2p": 30, "N 2p": 25, "the rest": 2}}, "structure": {"cell": {"a": 8.115, "b": 8.509, "c": 12.548, "alpha": 84.09, "beta": 75.32, "gamma": 86.81}, "sites": [["C", "2i", 0.0034, 0.2196, 0.3885], ["C", "2i", 0.0524, 0.1822, 0.2071], ["C", "2i", 0.072, 0.9342, 0.7644], ["C", "2i", 0.0891, 0.6637, 0.3016], ["C", "2i", 0.0904, 0.7356, 0.3947], ["C", "2i", 0.129, 0.8896, 0.582], ["C", "2i", 0.2026, 0.7146, 0.2019], ["C", "2i", 0.2118, 0.8539, 0.3943], ["C", "2i", 0.3162, 0.8384, 0.1982], ["C", "2i", 0.407, 0.4886, 0.6639], ["C", "2i", 0.4513, 0.0158, 0.2902], ["H", "2i", -0.0026, 0.5756, 0.3027], ["H", "2i", 0.395, 0.1351, 0.2853], ["H", "2i", 0.4456, 0.9983, 0.7826], ["H", "2i", 0.4976, -0.005, 0.3644], ["O", "2i", 0.1254, 0.4785, 0.8185], ["O", "2i", 0.329, 0.6772, 0.8221], ["O", "2i", 0.3919, 0.3975, 0.8694], ["N", "2i", 0.0904, 0.2552, 0.2852], ["N", "2i", 0.1598, 0.9675, 0.6623], ["N", "2i", 0.2265, 0.9256, 0.4785], ["N", "2i", 0.3237, 0.8982, 0.2943], ["N", "2i", 0.4102, 0.8947, 0.1019], ["S", "2i", 0.0667, 0.3142, 0.4871], ["S", "2i", 0.2137, 0.6499, 0.0767], ["S", "2i", 0.3014, 0.5128, 0.8105], ["S", "2i", 0.3943, 0.8103, -0.0034], ["Cl", "2i", 0.1098, 0.0422, 0.8638], ["Cl", "2i", 0.159, 0.2348, 0.0732], ["F", "2i", 0.3377, 0.5877, 0.5953], ["F", "2i", 0.3912, 0.3409, 0.6406], ["F", "2i", 0.4265, 0.4826, 0.3587]], "relaxed_in": "r²SCAN+rVV10", "starting_structure": "a measured one from the Crystallography Open Database"}, "ground_state": {"method": "r²SCAN+rVV10", "program": "our DFT code", "energy_above_hull_meV_per_atom": 256, "magnetic_order": "none"}, "notes_on_the_results": {"notes": ["What a shell has below the lowest energy that is counted, as in the 2s bands of N, O and F, is left out, so its count can be short. That limit may run through a band here, so the marks and centres of C 2p, H 1s and F 2p may depend on it.", "The remaining notes are on the crystal's structure and ground state.", "In our tests on crystals of molecules, so narrow a gap in r²SCAN+rVV10 was typically 25 to 40% narrower than HSE06's, which may itself be too narrow."]}, "run_times": {"this_property": ["Our DFT code, r²SCAN+rVV10 single point with density of states (64 atoms, 48 k-points, 245-point k-mesh for the density of states): 8.0 min on 16 vCPUs (Intel Xeon)."]}}